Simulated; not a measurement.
{"formula": "Zn2GaPN4", "space_group": "I-4", "property": "point defect", "of": {"defect": "Eu on Zn's site", "site": ["Zn", "2c", 0, 0.5, 0.25]}, "method": {"name": "HSE06 supercell at one k-point, with the atoms held where r²SCAN left them after a search in PBEsol, and corrected for its size", "program": "VASP 6.6.1, with our DFT code for the band gap and the permittivities, and pydefect 0.10.1 for the correction", "known_error": "Levels of a 4f shell weren't checked against measurement, but in r²SCAN Eu's lay 1.1 and 2.9 eV nearer the valence band, in two crystals, than an empirical model of spectra puts them."}, "notes": ["Where Eu has a partly filled d or f shell, its levels are less sure, since its structures and spins are r²SCAN's, and a hybrid too can misplace such a shell. Spin–orbit coupling is left out, though it is strong in the f shell of Eu.", "Each charge's spin was set by Hund's rule. Only the nearest neighbours are listed, so longer bonds may be left out.", "The remaining notes are on the crystal's structure and ground state.", "The gap in r²SCAN is typically 20 to 30% too narrow, by our tests."], "caution": "Some of these results are doubtful; see the notes after them.", "values": {"host_band_gap_eV": 3.88, "stable_charges": [1, 0], "transition_levels": [{"charges": "+1/0", "above_valence_band_eV": 1.96, "below_conduction_band_eV": 1.93}]}, "structure": {"cell": {"a": 4.471, "c": 8.479}, "sites": [["Zn", "2a", 0, 0, 0], ["Zn", "2c", 0, 0.5, 0.25], ["Ga", "2b", 0, 0, 0.5], ["P", "2d", 0, 0.5, 0.75], ["N", "8g", 0.2047, 0.7216, 0.6363]], "relaxed_in": "r²SCAN", "starting_structure": "a calculated one from the Alexandria database"}, "ground_state": {"method": "r²SCAN", "program": "our DFT code", "energy_above_hull_meV_per_atom": 12, "magnetic_order": "none"}, "notes_on_the_results": {"notes": ["Charges from +3 to −1 were calculated, in a supercell of 80 atoms whose images lie 9.6 Å apart. There, at one mean-value k-point, away from Γ, VASP relaxed 16 defect structures with PBEsol, and then, with r²SCAN, the best at each charge that the defect held. A relaxation stops, often at its first step in the second functional, once it is predicted to gain under 4 meV more in the first or 8 meV in the second, and that gain is counted. One that runs out of steps may have up to 50 meV left. The size correction (after Kumagai and Oba) uses a static permittivity of 9.9 to 10.0 by axis. Of two sites it is on the one that is lowest at a charge of +1, by 0.62 eV in PBEsol. Its other charges were started only there, and on another site its levels may differ.", "VASP then ran HSE06 on two of the defect's structures and on the perfect cell, with the atoms held. Those are the states that were stable in r²SCAN or might become so, and the hybrid hasn't tested any other charge. The valence-band top is the perfect cell's highest level, moved by r²SCAN's step from its k-point to the true top, and the gap of 3.9 eV is HSE06's by our DFT code.", "As the Fermi level rises through the gap, the defect's charge goes from +1 to 0. (+1/0) lies 1.96 eV above the valence-band top and 1.93 eV below the conduction-band bottom. No negative state was found to be stable in the gap.", "Counting from the valence-band top, the study from r²SCAN's energies, in the same gap, has (+1/0) at 1.88 eV.", "At a charge of +1, with six unpaired electrons and 99% of the atoms' spin on one Eu, it has 4 N at 2.26 Å, where Zn had 4 N at 2.05 Å. At a charge of 0, with seven unpaired electrons and 98% of the atoms' spin on one Eu, it has 4 N at 2.33 Å, where Zn had 4 N at 2.05 Å.", "HSE06 often makes so wide a gap too narrow, by a few tenths of an eV or, in the widest, by over 2 eV, so levels may lie further from one edge or both than is given, and one just inside the true gap may be missed.", "The remaining notes are on the crystal's structure and ground state.", "The crystal lies 12 meV per atom above another structure of this formula, one from our own calculations in space group Pc."]}, "run_times": {"this_property": ["Our DFT code, r²SCAN single point (8 atoms, 5×5×5 k-mesh): 6 s on 4 vCPUs (AMD EPYC).", "Our DFT code, HSE06 single point with band energies (8 atoms, 5×5×5 k-mesh, bands at 3 k-points): 32 s on 16 vCPUs (AMD EPYC).", "Our DFT code, r²SCAN single point with band energies (8 atoms, 245 k-points, bands at 4 k-points): 9 s on 4 vCPUs (AMD EPYC).", "Our DFT code, r²SCAN DFPT Γ-point phonons, permittivity and Born charges with their ground state (8 atoms, 5×5×5 k-mesh, further k-points of its own for the field's response): 9 s on 16 vCPUs (AMD EPYC).", "pydefect, finite-size charge corrections, 18 runs: 1 to 3 s each on 4 vCPUs, summing to 43 s.", "Its runs, timed or not, include those on the perfect crystal, and the semilocal search for the defect's structures."]}}